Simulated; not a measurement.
{"formula": "Ta4AlC3", "space_group": "P6_3/mmc", "property": "relaxed structure and ground state", "method": {"name": "rVV10", "program": "VASP 6.6.1", "in_general": "The crystal is relaxed with density functional theory in VASP, a plane-wave PAW code, using rVV10, a nonlocal van der Waals functional, with spin. DFT starts from a learned potential's guess (PET-MAD or PET-OMat) where that lies near the starting structure, and from the starting structure too where the guess goes far. A few collinear magnetic orders are tried wherever a moment survives, and the relaxation keeps the starting symmetry unless such an order lowers it. All this is at 0 K, for perfectly ordered crystals, without zero-point energy, spin–orbit coupling or a Hubbard U. VASP gives the energies, forces and stresses, and our own optimiser moves the atoms and the cell, with the stress corrected for the finite cutoff.", "caveats": ["Two forms have this group. This is β, with some Ta in trigonal prisms of C, and α is calculated apart."]}, "structure": {"cell": {"a": 3.118, "c": 24.842}, "sites": [["Ta", "4f", "1/3", "2/3", 0.0549], ["Ta", "4f", "1/3", "2/3", 0.6599], ["Al", "2c", "1/3", "2/3", 0.25], ["C", "2a", 0, 0, 0], ["C", "4e", 0, 0, 0.1106]], "relaxed_in": "rVV10", "starting_structure": "a calculated one from the Materials Project", "before_relaxation": {"space_group": "P6_3/mmc", "cell": {"a": 3.108, "c": 24.682}, "sites": [["Ta", "4f", "1/3", "2/3", 0.0546], ["Ta", "4f", "1/3", "2/3", 0.6592], ["Al", "2c", "1/3", "2/3", 0.25], ["C", "2a", 0, 0, 0], ["C", "4e", 0, 0, 0.1103]]}}, "values": {"volume_Å3_per_atom": 13.07, "density_g_per_cm3": 12.5, "formation_energy_eV_per_atom": -0.428, "band_gap_eV": 0.0, "magnetic_order": "none"}, "notes_on_the_results": {"notes": ["Relaxed Ta₄AlC₃: space group P6_3/mmc, 16 atoms in the primitive cell, 13.07 Å³ per atom, 12.50 g/cm³", "Neighbours: Ta1 has 6 C (3 at 2.26 and 3 at 2.27 Å) and 12 Ta (6 at 3.12, 3 at 3.17 and 3 at 3.27 Å) [TaC₆ trigonal prism]. Ta2 has 3 C at 2.18 Å, 3 Al at 2.87 Å and 9 Ta (6 at 3.12 and 3 at 3.17 Å). Al has 6 Ta at 2.87 Å and 6 Al at 3.12 Å [anticuboctahedron]. C1 has 6 Ta at 2.26 Å. C2 has 6 Ta (3 at 2.18 and 3 at 2.27 Å).", "Formation energy: −0.428 eV per atom, from bcc Ta (space group Im-3m), fcc Al (space group Fm-3m) and graphite (space group P6_3/mmc).", "Magnetism: no moments. No lower state came from starting with parallel spins.", "Band gap (rVV10): none, so it is a metal. Its electrons could fill whole bands, but these overlap the next by at least 1.59 eV. The density of states at the Fermi level, averaged over about 0.1 eV, is 0.28 per eV per atom."]}, "run_times": {"this_calculation": ["The learned potential PET-MAD, first guess at the structure, which DFT may not use (16 atoms): 8 s on 4 vCPUs (AMD EPYC).", "VASP, rVV10 single point, 4 runs (16 atoms): from 47 s (36 k-points, spin-polarised, light settings) to 2.5 min (200 k-points, spin-polarised, light settings) on 32 vCPUs, summing to 5.9 min.", "The learned potential PET-OMat, finite-difference Hessian to precondition DFT's relaxation, 2 runs (16 atoms): 9 s each on 4 vCPUs (AMD EPYC).", "VASP, rVV10 relaxation, 2 runs (16 atoms, 4 steps): 4.7 min (200 k-points) and 6.9 min (338 k-points) on 32 vCPUs (AMD EPYC).", "VASP, rVV10 single point with band energies (16 atoms, 338 k-points, bands at 90 k-points): 4.4 min on 32 vCPUs (AMD EPYC).", "Together these used 12 vCPU-hours."]}}